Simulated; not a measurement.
{"formula": "Y2NbRh3", "space_group": "R-3m", "property": "electric field gradients and quadrupole couplings", "method": {"name": "r²SCAN", "program": "dft", "known_error": "In our tests on 74 crystals, 83 quadrupole couplings of various elements lay typically 10% from the measured ones, and within 25% four times in five, though small ones can be far off."}, "notes": ["The gradients are for atoms at rest. Vzz is the tensor's principal value of largest size. A coupling is the size of eQVzz/h, for the isotope's tabulated quadrupole moment Q (Stone, IAEA, INDC(NDS)-0833, 2021)."], "caution": "Some of these results are doubtful; see the notes after them.", "structure": {"cell": {"a": 5.662, "c": 12.102}, "sites": [["Y", "6c", 0, 0, 0.3713], ["Nb", "3a", 0, 0, 0], ["Rh", "9d", 0.5, 0, 0.5]], "relaxed_in": "r²SCAN", "starting_structure": "a guess, made by putting other elements into another crystal's structure, and relaxing or resizing it with learned potentials"}, "values": {"sites": {"Y": {"Vzz_1e21_V_per_m2": 3.67, "asymmetry": 0.0}, "Nb": {"Vzz_1e21_V_per_m2": -4.31, "asymmetry": 0.0, "Vzz_axis": "along c", "isotope": "93Nb", "quadrupole_coupling_size_MHz": 33.3, "highest_NQR_line_MHz": 5.56}, "Rh": {"Vzz_1e21_V_per_m2": 10.4, "asymmetry": 0.12}}}, "ground_state": {"method": "r²SCAN", "program": "dft", "energy_above_hull_meV_per_atom": 0, "magnetic_order": "none"}, "notes_on_the_results": {"notes": ["By Löwdin's projections, Nb's d orbitals hold 4.31 electrons, and dxy + dx²−y² − (dxz + dyz)/2 − dz² is +0.04, with z along the axis of Vzz. These counts move charge from anions to cations, so they compare only between sites with like neighbours, and to about 0.03 electron. A positive imbalance makes Vzz more positive, but uneven p orbitals, which aren't counted, often outweigh it.", "At Y and Rh, a coarser mesh of k-points may change the gradient by up to a quarter, or by 0.04 × 10²¹ V/m² where it is small."]}, "run_times": {"this_property": ["r²SCAN single point with electric field gradients (6 atoms, 16×16×16 k-mesh): 13 s on 16 vCPUs (AMD EPYC).", "r²SCAN single point with electric field gradients (6 atoms, 12×12×12 k-mesh): 20 s on 4 vCPUs (AMD EPYC).", "r²SCAN single point (6 atoms, 784 k-points): 16 s on 4 vCPUs (AMD EPYC).", "Together these used 5.9 vCPU-minutes."]}}